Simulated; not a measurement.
{"property": "capture of carriers at a defect's level", "host": "tetragonal SrTiO₃", "formula": "SrTiO3", "space_group": "I4/mcm", "defect": "vanadium (V, which isn't a vacancy) on a site of Ti", "symbol": "V_Ti", "level": "(0/-1)", "series": ["Capture at the levels of V_Ti in tetragonal SrTiO₃", "Capture at the (0/-1) level of V_Ti in tetragonal SrTiO₃, alone and with a neighbouring defect", "Capture at the (0/-1) level of defects on a site of Ti in tetragonal SrTiO₃", "Capture at the (0/-1) level of V on a cation's site, in several hosts"], "method": "Every value is calculated by DFT, and not measured, in our plane-wave PAW DFT code. Each is under its method's name: the screened hybrid HSE06; DD-r²SCAN, which is r²SCAN with a share of 1/ε∞ = 0.177 of unscreened exact exchange; the middle-range hybrid HISS; or plain r²SCAN, whose gap is too narrow. The cell has 130 sites, on r²SCAN's lattice, with one mean-value k-point and smooth cutoffs centred on 510 eV (HSE06 and HISS) and 540 eV (DD-r²SCAN and r²SCAN). Each charge's start came from a search of many sites, shapes and spins in r²SCAN and HSE06. HSE06 relaxed those starts. To find two states that a downhill path joins, one charge's structure is then given the other charge and relaxed. Each method relaxed both states at those spins, and followed each along the line through the minima, with closed shells kept unpolarised. Lower electronic states were searched for at both minima's structures, and not at the other points. The points take a looser SCF tolerance than the default, which moved a test's energy by under 0.2 meV. Where the carrier leaves its orbital on the defect, the difference of the two curves is extended as a straight line. Levels have Kumagai and Oba's correction (Phys. Rev. B 89, 195205), and count from that method's own band edges. The ions beyond the cell are added, as a second vibration that a point charge displaces, to the relaxation energies, Huang–Rhys factors, light, barriers and cross-sections. Cross-sections follow Alkauskas, Yan and Van de Walle (Phys. Rev. B 90, 075202), on each method's anharmonic curves. All take HSE06's electron–phonon coupling with the bands within 26 meV of the edge, uncorrected for the cell's charge, and a point charge's Sommerfeld factor at HSE06's harmonic mean mass. That analysis is by our own code. There is no spin–orbit coupling, dispersion term, vibrational entropy or narrowing of the gap by vibrations.", "lab_check": {"result": "This kind missed most of the marks that were set before it was compared with measurements. Only its levels passed. The figures are HSE06's, mostly for Si, Ge and GaN, and no gate oxide or silicon nitride was checked.", "levels": "Passed in HSE06 and DD-r²SCAN, and missed in the other two. 55 of 57 were found, and missed by 0.13 eV on average (10% of the gap), and by up to 0.67. DD-r²SCAN's missed by 0.13, HISS's by 0.18 and r²SCAN's by 0.28. Differences within a host missed by 0.14 eV, which is 90% of their mean size, though those over 0.2 eV had the right sign in 93% of pairs. The only three in oxides (Ga₂O₃ and ZnO) were all about 0.4 eV too shallow (34 to 71% of their depth). HSE06's gaps of GaN and AlN are 8% too narrow, and the other hybrids' 5 to 16% too wide. Oxides' gaps may be further off.", "relaxation_energies": "Missed. 20 were too large by 0.17 eV on average (53% of the measured mean), as an offset and not a factor, and the other hybrids' were larger still. In GaN about 0.07 eV of that comes from how the measured ones are defined. Changes within a host were good to 28%, and those over 0.1 eV had the right sign in 96% of pairs. Ten phonon energies were 37% too low, largely as they leave out the ions beyond the cell.", "light": "Missed. All 16 energies were too low, by 0.45 eV on average (17%; DD-r²SCAN's missed by 12% and HISS's by 11%) and by up to 1.3 in ZnO, though changes over 0.2 eV within a host all had the right sign. Ten widths in GaN were within 11% on average, but their order was unreliable.", "cross_sections": "Missed badly. 30 of 44 got a value. The 16 that release under three times their relaxation energy were off by a median factor of 10, and by up to 10⁵. The other 14 were off by a median factor of about 6,000, and by up to 10¹⁰ or more, nearly all too low, as were all 7 at attractive centres.", "barriers": "Missed. The cross-sections' own had a value for only 11, which missed by 0.02 eV on average, or as much as their size. Of the 16 classical barriers on the curves, 8 were under 0.1 eV, and the rest were 0.12 to 2.3 eV. So a high barrier or a small cross-section here doesn't show that the real capture is slow."}, "known_error": "A random sample, of 69 levels of 25 defects, was repeated in HSE06 in a cell about twice as large, at one k-point. In gaps over 2 eV the levels moved by 0.3% of the gap on average, the relaxation energies by 1.5% of their mean and the barriers by 5% of theirs. In narrower gaps those were 1.3%, 7% and 27%, the last mostly in a few cases. Cross-sections typically moved under twofold, but at worst by over 10⁵ (in Ge). By the later, fuller set of those repeats, about one in nine distances between the minima, and one in seven Huang–Rhys factors, moved by 10% or more. Searching 26 crossings in all coordinates changed their barriers by about 20% of their mean, and lowered 5 by over 0.1 eV. In a small cell, VASP's HSE06 repeated 172 sums of the two relaxation energies to 0.3% of their mean in the wider gaps, and to 0.5% in the narrower. In one more it ended in another electronic state, and was 55% higher. A barrier that rests on an extended curve is rough. Searching 47 defects again, with three times the random moves, found a state that was over 0.1 eV lower at 5 of their 154 stable charges (3%), all in oxides.", "definitions": "Q is the mass-weighted distance along the straight line from the higher charge's minimum (x = 0) to the lower's (x = 1). A charge's relaxation energy is its energy at the other's structure above its own minimum. Its phonon energy is from the cell's curvature along Q about that minimum, and its Huang–Rhys factor counts the phonons in its relaxation. A barrier on the curves is the least classical energy at which the two states meet, with the carrier at its band's edge. Tunnelling or a crossing off the line can make a real activation energy far lower, and a repulsive centre's field adds to it. Marcus's is (released − λ)²/4λ, for the mean relaxation energy λ, where the two are within twofold. A capture is inverted if it releases more than the final charge's relaxation energy. Light's energies are vertical ones, between the level and that band's edge. They're given where they lie in the gap and both charges keep the carrier on the defect, and don't show that it glows. A width is at half height, for a Gaussian. It takes one vibration along the line for all those in the cell, and so is narrower than they would give wherever soft and stiff ones both take part. A cross-section is for direct capture by many phonons alone, into one final structure, and is the coefficient over √(3kT/m), with the density-of-states mass. It leaves out capture through excited or hydrogen-like states, other vibrations, Auger capture and light, so a real one can be far larger. The carrier is taken to be in its band, though many oxides trap holes by themselves. A host's atom between the sites, with an empty site beside it, has sometimes just swung aside by about 1 Å, with its bonds whole. A small v is a vacancy.", "notes_with_values_in_HSE06_unless_they_name_another_method": ["This host has a very soft polar vibration, so its values depend more than most on the cell and the lattice.", "Some of these results are doubtful; see the notes after them."], "band_gap_eV": {"HSE06": 3.35, "DD-r²SCAN": 3.75, "HISS": 4.06, "r²SCAN": 2.3}, "level_above_valence_band_eV": {"HSE06": 2.55, "DD-r²SCAN": 2.65, "HISS": 2.68, "r²SCAN": 2.03}, "distance_between_the_minima_u½Å": {"HSE06": 2.14, "DD-r²SCAN": 2.47, "HISS": 2.69, "r²SCAN": 3.54}, "longest_move_of_an_atom_Å": {"HSE06": 0.19, "DD-r²SCAN": 0.22, "HISS": 0.24, "r²SCAN": 0.16}, "part_of_each_relaxation_energy_from_ions_beyond_the_cell_eV": 0.31, "states": [{"charge": 0, "net_spin_μB": 1, "structure_in_HSE06": "One V lies on a 6-fold site of Ti, with 6 O at 1.75 to 2.02 Å.", "relaxation_energy_eV": {"HSE06": 1.08, "DD-r²SCAN": 1.05, "HISS": 1.2, "r²SCAN": 0.72}, "phonon_energy_meV": {"HSE06": 44, "DD-r²SCAN": 41, "HISS": 41, "r²SCAN": 20}, "Huang_Rhys_factor": {"HSE06": 21.0, "DD-r²SCAN": 21.0, "HISS": 25.0, "r²SCAN": 24.0}}, {"charge": -1, "net_spin_μB": 2, "structure_in_HSE06": "One V lies on a 6-fold site of Ti, with 6 O at 1.98 to 2.01 Å.", "relaxation_energy_eV": {"HSE06": 1.06, "DD-r²SCAN": 1.08, "HISS": 1.27, "r²SCAN": 0.66}, "phonon_energy_meV": {"HSE06": 38, "DD-r²SCAN": 42, "HISS": 40, "r²SCAN": 17}, "Huang_Rhys_factor": {"HSE06": 23.0, "DD-r²SCAN": 22.0, "HISS": 28.0, "r²SCAN": 24.0}}], "electron_capture": {"reaction": "V_Ti(0) + e⁻ → V_Ti(-1)", "centre": "neutral", "energy_released_eV": {"HSE06": 0.8, "DD-r²SCAN": 1.1, "HISS": 1.38, "r²SCAN": 0.27}, "barrier_on_the_curves_eV": {"HSE06": 0.02, "DD-r²SCAN": 0.0, "HISS": 0.0, "r²SCAN": 0.07}, "Marcus's_barrier_eV": {"HSE06": 0.02, "DD-r²SCAN": 0.0, "HISS": 0.0, "r²SCAN": 0.06}, "emitted_light_eV": {"HISS": 0.1}, "absorbed_light_that_frees_the_carrier_eV": {"HSE06": 1.88, "DD-r²SCAN": 2.15, "HISS": 2.58, "r²SCAN": 0.99}, "no_cross_section": "No usable electron–phonon coupling was obtained."}, "hole_capture": {"reaction": "V_Ti(-1) + h⁺ → V_Ti(0)", "centre": "attractive", "energy_released_eV": {"HSE06": 2.55, "DD-r²SCAN": 2.65, "HISS": 2.68, "r²SCAN": 2.03}, "barrier_rests_on_an_extended_curve_in": "HSE06, HISS and r²SCAN", "Marcus's_barrier_eV": {"HSE06": 0.51, "DD-r²SCAN": 0.59, "HISS": 0.42, "r²SCAN": 0.65}, "emitted_light_eV": {"HSE06": 1.47, "DD-r²SCAN": 1.6, "HISS": 1.48, "r²SCAN": 1.31}, "its_width_at_0_K_eV": {"DD-r²SCAN": 0.48, "r²SCAN": 0.42}, "absorbed_light_that_frees_the_carrier_eV": {"DD-r²SCAN": 3.73, "HISS": 3.96}, "no_cross_section": "No usable electron–phonon coupling was obtained."}, "agreement_between_methods": {"the_level_lies": {"in the gap's upper half": "HSE06, DD-r²SCAN, HISS and r²SCAN"}, "the_lower_barrier_on_the_curves_is": {"the electron's": "HSE06, DD-r²SCAN, HISS and r²SCAN"}, "the_electron's_capture_is": {"not inverted": "HSE06 and r²SCAN", "inverted": "DD-r²SCAN and HISS"}, "the_hole's_capture_is": {"inverted": "HSE06, DD-r²SCAN, HISS and r²SCAN"}, "range_of_λ_among_the_hybrids_as_percent_of_its_mean": 15}, "atoms_in_HSE06": {"orbital_that_takes_the_carrier": "By Löwdin's projections at x = 0.5 and one k-point, which can make like atoms differ, it has 73% on V1 (mostly d) and 6% on O1 (mostly p), and 1% on the half of the atoms that is furthest from the defect.", "bonds_and_near_distances_that_change_most_Å_from_0_to_-1": ["O1–Ti1 2.200 → 1.901", "O1–V1 1.745 → 1.991", "Ti1–O9 1.820 → 1.979", "O9–Ti2 2.084 → 1.970", "Sr9–O7 2.895 → 2.790", "O8–Sr8 2.888 → 2.784"], "columns": "atom | place at x = 0, in Å from the defect's middle | move to x = 1, in Å | moments at x = 0 and 1, in μB | Bader charges likewise", "nearest_atoms": ["V1 | 0.00 0.00 0.00 | 0.02 0.00 -0.06 | 0.90 1.69 | 2.26 2.00", "O1 | 0.05 0.08 1.74 | 0.00 0.00 0.19 | -0.04 0.02 | -1.24 -1.36", "O2 | -1.32 -1.41 -0.06 | -0.01 -0.06 0.04 | 0.03 0.02 | -1.34 -1.35", "O3 | -1.38 1.35 -0.16 | -0.05 0.00 0.03 | 0.03 0.02 | -1.34 -1.35", "O4 | 1.45 -1.36 -0.05 | 0.04 0.02 0.04 | 0.02 0.02 | -1.33 -1.34", "O5 | 1.39 1.43 -0.17 | -0.01 0.04 0.03 | 0.02 0.02 | -1.33 -1.34", "O6 | 0.05 -0.07 -2.02 | -0.02 -0.01 -0.04 | -0.01 0.02 | -1.34 -1.34", "Sr1 | -2.76 0.00 1.92 | 0.03 0.00 -0.01 | 0.00 0.01 | 1.64 1.64", "Sr2 | -0.01 -2.76 1.92 | 0.01 0.03 -0.01 | 0.00 0.01 | 1.64 1.64", "Sr3 | 0.00 2.77 1.93 | 0.00 -0.03 -0.01 | 0.00 0.01 | 1.64 1.64", "Sr4 | 2.77 0.00 1.93 | -0.01 0.00 0.01 | 0.00 0.01 | 1.64 1.63", "Sr5 | -0.01 2.75 -1.98 | 0.00 0.00 0.00 | 0.00 0.01 | 1.64 1.64", "Sr6 | 2.75 0.00 -1.98 | 0.01 -0.01 -0.01 | 0.00 0.01 | 1.64 1.64", "Sr7 | -0.02 -2.75 -1.97 | 0.01 -0.01 -0.01 | 0.00 0.01 | 1.64 1.64", "Ti1 | -0.01 0.00 3.94 | 0.00 0.02 -0.11 | 0.00 0.01 | 2.38 2.40", "O7 | -1.35 -1.33 3.72 | -0.04 0.01 0.07 | 0.00 0.00 | -1.35 -1.36", "O8 | 1.40 -1.40 3.73 | -0.01 -0.04 0.07 | 0.00 0.00 | -1.35 -1.35", "Ti2 | -0.02 0.00 7.84 | -0.01 0.00 -0.07 | 0.00 0.00 | 2.40 2.40", "O9 | 0.04 -0.08 5.76 | 0.01 0.00 0.05 | 0.00 0.00 | -1.32 -1.37", "Sr8 | -0.01 -2.78 5.85 | 0.00 0.03 -0.02 | 0.00 0.00 | 1.64 1.64", "Sr9 | -2.78 0.00 5.85 | 0.02 -0.01 -0.02 | 0.00 0.00 | 1.64 1.64"]}, "curves_in_HSE06": {"columns": "x | Q in u½Å | the cell's energy in eV above its own minimum, of V_Ti(0) | of V_Ti(-1). Brackets mark a point that the curve leaves out, as one charge's electrons are changing their state there or before it, and a dash one that wasn't obtained.", "points": ["-1.23 | -2.63 | 2.648 | –", "-0.96 | -2.06 | 1.444 | –", "-0.68 | -1.46 | 0.643 | –", "-0.39 | -0.83 | 0.185 | (1.321)", "0.00 | 0.00 | 0.000 | 0.750", "0.25 | 0.54 | 0.061 | 0.408", "0.50 | 1.07 | 0.224 | 0.178", "0.75 | 1.61 | 0.471 | 0.046", "1.00 | 2.14 | (0.769) | 0.000", "1.45 | 3.10 | (1.489) | 0.192", "1.76 | 3.78 | – | 0.656", "2.05 | 4.40 | – | 1.454", "2.33 | 4.98 | – | 2.661"]}, "host_crystal": {"primitive_cell_Å": ["-5.5178 0.0000 0.0000", "0.0000 -5.5178 0.0000", "2.7589 2.7589 3.9129"], "supercell_matrix": [[-2, 1, 0], [-1, -1, 1], [2, 1, 3]], "nearest_image_Å": 12.3, "means_over_directions_in_r²SCAN": {"optical_permittivity": 5.65, "static_permittivity": 335.0, "mean_longitudinal_optical_phonon_meV": 91}, "masses_of_one_band_and_valley_in_HSE06": {"electron": {"density_of_states": 1.0, "harmonic_mean": 0.59}, "hole": {"density_of_states": 3.2, "harmonic_mean": 1.2}}}, "notes_on_the_results": {"notes_with_values_in_HSE06_unless_they_name_another_method": ["In HSE06 and HISS the carrier changes its orbital on the defect between the minima. The curves keep to one orbital, so barriers beyond that change are less sure.", "In the search for starts, HSE06's perfect cell of this host gained energy by distorting, and a defect's two charges may take unequal parts of that gain."]}, "run_times": ["HSE06 relaxation and search for lower electronic states in our DFT code, 3 runs (130 atoms): 30 to 74 s each on one H100.", "HSE06 in our DFT code: both charges' relaxations, the points of both curves, and the searches for lower electronic states (130 atoms): 274 s on one H100.", "HSE06 relaxation of the perfect supercell, and band edges in the primitive cell, in our DFT code (130 atoms): 22 s on one H100.", "HSE06 electron–phonon couplings with the band edges in our DFT code (130 atoms): 175 s on one H100.", "DD-r²SCAN in our DFT code: both charges' relaxations, the points of both curves, and the searches for lower electronic states (130 atoms): 370 s on one H100.", "DD-r²SCAN relaxation of the perfect supercell, and band edges in the primitive cell, in our DFT code (130 atoms): 32 s on one H100.", "HISS in our DFT code: both charges' relaxations, the points of both curves, and the searches for lower electronic states (130 atoms): 470 s on one H100.", "HISS relaxation of the perfect supercell, and band edges in the primitive cell, in our DFT code (130 atoms): 38 s on one H100.", "r²SCAN in our DFT code: both charges' relaxations, the points of both curves, and the searches for lower electronic states (130 atoms): 1,142 s on 32 vCPUs (AMD EPYC 9755).", "r²SCAN relaxation of the perfect supercell, and band edges in the primitive cell, in our DFT code (130 atoms): 18 s on 32 vCPUs (Intel Xeon)."]}